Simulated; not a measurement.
{"material": "amorphous Ge₄₇Te₂₇Se₂₆", "nominal_atomic_percent": {"Ge": 47.0, "Se": 26.0, "Te": 27.0}, "how_its_cells_were_made": "A learned potential (a NEP) cooled 6 melts of about 100 atoms (starting temperature 1200 K) at 0.7 to 2.1 K/ps, under 0.3 GPa, and another, PET-MAD, annealed them. VASP, in r²SCAN+rVV10 without spin, then relaxed each glass's atoms and volume at 0 K. The melts were cooled under a load, which was chosen to bring six trial glasses near their measured densities. So fast a quench leaves more disorder than a real glass has, and the composition may really crystallise or unmix.", "cells": 6, "density": {"method": "The volume that VASP's r²SCAN+rVV10 gave after the learned potential's quench.", "known_error": "It was about 4% under the measured density in 32 chalcogenide glasses and films.", "g_per_cm3": 5.12}, "thermal_conductivity": {"method": "Calculated by the harmonic theory of Allen and Feldman, in r²SCAN+rVV10 without spin, by our plane-wave PAW DFT code. That relaxed each cell's atoms again at its volume, to 0.003 eV/Å, and found its force constants by perturbation theory, at 300 eV and Γ. They were interpolated to 4×4×4 wavevectors, with the long-ranged forces of the Born charges. Those forces are left out in cells 1, 3, 4 and 5, and the levels there are smeared by 0.05 eV. A mode's diffusivity sums its couplings to the others by the heat flux, and we gave that sum's delta function a Gaussian's standard deviation of 0.35 to 0.37 meV, which is four spacings of the lower half of the modes. The modes have Bose–Einstein statistics, and the structure is frozen at every temperature. Anharmonicity, the long free paths of sound waves, any electrons' heat and a film's interfaces are left out.", "known_error": "It usually reads low, and it failed its check on changes. For about 35 chalcogenide glasses and films at room temperature, it gave a median of about 0.75 of the measured value, and 0.6 to 1.15 for eight in ten. Most bulk selenides read about 0.7, as did Ge₂Sb₂Te₅, the best-measured film, while one laboratory's films and two Te-rich glasses mostly read high. It followed the changes among bulk Ge–Ga–Se glasses, but among like tellurides it did worse than assuming none. Other temperatures are unchecked, and many such glasses soften or crystallise below 600 K.", "numerical_tests": "In tests on about ten chalcogenide cells, another k-point moved the value at 300 K by up to 4%, and the recommended 500 eV by about 1% at most. Leaving out the Born charges' forces lowered it by 2 to 6%. VASP's force constants, with our own sum, gave 7% more in one cell. Twice the atoms moved GeSe₂'s by −1 ± 3%.", "at_300_k_w_per_m_k": 0.172, "its_standard_error_over_the_cells": 0.004, "by_cell_at_300_k_w_per_m_k": {"1": 0.163, "2": 0.165, "3": 0.174, "4": 0.189, "5": 0.172, "6": 0.171}, "thermal_diffusivity_at_300_k_mm2_per_s": 0.125, "by_temperature_w_per_m_k": {"100 K": 0.157, "150 K": 0.166, "200 K": 0.17, "250 K": 0.171, "300 K": 0.172, "400 K": 0.173, "500 K": 0.174, "600 K": 0.174}, "notes_on_the_results": {"cautions": ["Cell 3: Its response to a field was very uneven, or off by over 10% by the program's estimate, so it was run again without the field.", "Cell 4: Its response to a field was very uneven, or off by over 10% by the program's estimate, so it was run again without the field."]}}, "minimum_thermal_conductivity": {"method": "Cahill and Pohl's formula, for comparison, with the speeds of sound from Voigt's averages of VASP's r²SCAN+rVV10 elastic constants. For those a learned potential proposed how the ions follow a strain.", "known_error": "It reads high. For about 35 chalcogenides, the value at 300 K was a median 1.3 times the measured one, and 1.1 to 2.1 for eight in ten. Such cells' Young's moduli average about 14% under the measured ones, so the speeds are probably a little low.", "longitudinal_and_transverse_speeds_km_per_s": [2.62, 1.45], "at_300_k_w_per_m_k": 0.32, "at_high_temperature_w_per_m_k": 0.33}, "thermodynamics": {"method": "Our harmonic sums over the same r²SCAN+rVV10 modes of our DFT code, at constant volume.", "known_error": "They weren't checked against measurements. They leave out anharmonicity, expansion, the glass transition and the configurational entropy.", "heat_capacity_j_per_g_k": {"100 K": 0.209, "150 K": 0.242, "200 K": 0.257, "250 K": 0.265, "300 K": 0.269, "400 K": 0.274, "500 K": 0.276, "600 K": 0.277}, "vibrational_entropy_at_300_k_j_per_k_and_mole_of_atoms": 43.2, "zero_point_energy_mev_per_atom": 23.4}, "vibrations": {"method": "Our sums over the same harmonic r²SCAN+rVV10 modes and Allen–Feldman diffusivities of our DFT code, with the cells pooled. A participation ratio is 1 where all atoms share a mode's energy equally.", "known_error": "They weren't checked against measurements. In four cells of various glasses, VASP's wavenumbers agreed within about 5 cm⁻¹ (root mean square). So small a cell describes the lowest band poorly, and overstates a localised mode's participation ratio.", "columns": ["per cent of the modes", "their mean diffusivity in mm²/s", "per cent of the conductivity at 300 K", "their mean participation ratio at Γ", "per cent of the infrared intensity at Γ, by the Born charges of cells 2 and 6"], "by_wavenumber_per_cm": {"0 to 20": [1.8, 0.616, 9.1, 0.34, 0.4], "20 to 40": [8.3, 0.323, 22.2, 0.46, 2.2], "40 to 60": [12.1, 0.229, 23.1, 0.47, 2.6], "60 to 80": [13.0, 0.17, 18.3, 0.49, 5.7], "80 to 100": [10.8, 0.122, 10.8, 0.43, 5.5], "100 to 120": [7.3, 0.076, 4.5, 0.31, 9.6], "120 to 140": [6.2, 0.048, 2.4, 0.23, 10.1], "140 to 160": [7.4, 0.05, 2.9, 0.22, 15.0], "160 to 180": [7.6, 0.045, 2.7, 0.21, 14.2], "180 to 200": [5.9, 0.029, 1.3, 0.14, 10.3], "200 to 220": [6.0, 0.026, 1.2, 0.14, 6.5], "220 to 240": [5.2, 0.021, 0.8, 0.11, 4.7], "240 to 260": [3.6, 0.016, 0.4, 0.08, 5.6], "260 to 280": [3.1, 0.009, 0.2, 0.06, 5.3], "280 to 300": [1.4, 0.004, 0.0, 0.04, 2.2], "300 to 320": [0.2, 0.0, 0.0, 0.03, 0.2]}}, "notes_on_the_results": {"remarks": ["1 of the 6 melts showed Bragg peaks at first, and ended amorphous only when cooled again, faster."]}, "run_times": ["r²SCAN+rVV10 relaxation, perturbation theory and Allen–Feldman sums in our DFT code, 4 runs (100 atoms): 822 to 1,208 s each on 16 vCPUs (AMD EPYC, Intel Xeon).", "r²SCAN+rVV10 relaxation, perturbation theory with a field and Allen–Feldman sums in our DFT code, 4 runs (100 atoms): 935 to 1,098 s each on 16 vCPUs (AMD EPYC)."]}